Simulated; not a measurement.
{"formula": "ScTaGe", "space_group": "I4/mmm", "property": "orbital make-up of the electronic states", "method": {"name": "r²SCAN, with Löwdin's projections of the states", "program": "our DFT code", "known_error": "In our tests on 61 crystals, our DFT code and VASP agreed within 0.05 eV on a centre and 1 point on a share nine times in ten, but another choice of orbitals often changes a share by 10 to 60% of itself, and typically moves a centre by 0.1 eV, or by 0.3 for an early metal's d and 0.7 for a metal's p."}, "notes": ["Our DFT code projects the states on free atoms' orbitals, made orthogonal by Löwdin's method, and our own script averages over energy, so counts and shares are approximate.", "A shell's centre is the mean energy of the middle 80% of its filled states, over all its element's atoms, and its marks are the means around their 10% and 90% points. Its count includes its share of the bonds, so a formally empty shell has one too.", "Energies are from the Fermi level, and states are counted down to −17 eV. A shell may have gaps between its marks, so its centre is a mean and needn't be a level. Weight in a distant band can pull a mark far out, and the centre too.", "Densities of states are of both spins, and are converged to about 5%, except beside narrow peaks and in dips. Those at the Fermi level are averaged over about 0.1 eV, so beside a steep edge they take in its tail.", "The rest of the states lies in shells that aren't named, such as most elements' outer s, or in no orbital, as between the atoms. Most metals' empty p shells aren't projected on, so their neighbours' counts and shares take in part of that weight.", "The d shell of Sc is wide enough to take in part of the neighbours' states, so its weight in the filled states and at the Fermi level can be too high.", "These states are calculated without spin–orbit coupling, which would split Ta 5d."], "caution": "The crystal's structure or ground state is in some doubt; see the notes after the results.", "values": {"filled_shells": {"Sc 3d": {"electrons_per_atom": 1.8, "centre_eV": -1.64, "lower_mark_eV": -5.5, "upper_mark_eV": -0.2}, "Ta 5d": {"electrons_per_atom": 4.1, "centre_eV": -2.11, "lower_mark_eV": -5.1, "upper_mark_eV": -0.4}, "Ge 4s": {"electrons_per_atom": 1.4, "centre_eV": -8.97, "lower_mark_eV": -9.9, "upper_mark_eV": -5.9}, "Ge 4p": {"electrons_per_atom": 3.3, "centre_eV": -2.82, "lower_mark_eV": -4.7, "upper_mark_eV": -1.1}}, "states_at_the_fermi_level_per_eV_per_atom": 0.67, "mean_states_per_eV_per_atom_in_ranges_from_the_fermi_level": {"−1.5 to 0 eV": 0.64, "−0.3 to 0 eV": 0.89, "0 to 0.3 eV": 0.56, "0 to 1.5 eV": 0.48}, "shares_at_the_fermi_level_percent": {"Sc 3d": 42, "Ta 5d": 37, "Ge 4p": 12, "the rest": 9}, "states_at_the_fermi_level_per_eV_per_atom_of_its_element": {"Sc 3d": 0.85, "Ta 5d": 0.74, "Ge 4s": 0.008, "Ge 4p": 0.24}}, "structure": {"cell": {"a": 3.902, "c": 14.898}, "sites": [["Sc", "4e", 0, 0, 0.1744], ["Ta", "4c", 0, 0.5, 0], ["Ge", "4e", 0, 0, 0.3661]], "relaxed_in": "r²SCAN", "starting_structure": "a calculated one from the Alexandria database"}, "ground_state": {"method": "r²SCAN", "program": "our DFT code", "energy_above_hull_meV_per_atom": 23, "magnetic_order": "antiferromagnetic", "kind_of_order_is_decided_in_this_method": false}, "notes_on_the_results": {"notes": ["Within 1.5 eV of the Fermi level the density of states, per eV and atom and averaged over about 0.1 eV, is highest (0.89) at −0.15 eV. It stays above half of that from −1.28 to +0.62 eV. Within 1.5 eV of the Fermi level it is lowest (0.30) at +0.90 eV.", "The remaining notes are on the crystal's structure and ground state.", "The crystal lies 23 meV per atom above another structure of this formula, one from OQMD in space group P4/nmm.", "The magnetic order is undecided, since the lowest states are too close to rank with confidence. DFT often gives a metal weak moments that the real one lacks, so this one's may not be real."]}, "run_times": {"this_property": ["Our DFT code, r²SCAN single point with density of states (12 atoms, 243 k-points, 1,445-point k-mesh for the density of states, spin-polarised): 21 s on 16 vCPUs (AMD EPYC)."]}}